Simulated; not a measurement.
{"formula": "Sc4GeBr6", "space_group": "Pbam", "property": "relaxed structure and formation energy", "method": {"name": "r²SCAN+rVV10", "program": "dft", "known_error": "On compounds with a large volume per atom in our tests, it missed measured formation enthalpies by 0.06 eV per atom and volumes by 1.7% on average. Its competing phases and elements may have used any of our builds. Put on one zero, their energies agreed within 0.13 meV per atom in nine of ten, but about one magnetic run in fifty ended in another state."}, "notes": ["A learned potential took the relaxation's first steps, and DFT finished it. No distortion of lower symmetry was looked for, except any that an order of spins or orbitals brings, so the crystal may be unstable against one.", "The hull is built from a list of measured and predicted phases of these elements, in the same method. Most of those were relaxed by a learned potential and then loosely by DFT, which in a few left the potential's cell as it was.", "In our tests the cohesive energies of 22 transition metals missed by 0.4 eV per atom on average, and a compound carries its elements' errors in proportion.", "The states at the Fermi level are averaged over about 0.1 eV.", "A label such as Sc1 counts that element's sites, in the structure's order.", "Our list of phases has no other structure of this formula, so none was compared."], "caution": "Some of these results are doubtful; see the notes after them.", "structure": {"cell": {"a": 12.507, "b": 13.184, "c": 3.82}, "sites": [["Sc", "4g", 0.1239, 0.1558, 0], ["Sc", "4h", 0.1151, 0.9174, 0.5], ["Ge", "2a", 0, 0, 0], ["Br", "4g", 0.2465, 0.8292, 0], ["Br", "4h", 0.0093, 0.2575, 0.5], ["Br", "4h", 0.2416, 0.5798, 0.5]], "relaxed_in": "r²SCAN+rVV10", "before_relaxation": {"source": "a guess, made by putting other elements into another crystal's structure, and relaxing or resizing it with learned potentials", "space_group": "Pbam", "cell": {"a": 12.571, "b": 13.215, "c": 3.842}, "sites": [["Sc", "4g", 0.1256, 0.1541, 0], ["Sc", "4h", 0.1127, 0.9156, 0.5], ["Ge", "2a", 0, 0, 0], ["Br", "4g", 0.2393, 0.825, 0], ["Br", "4h", 0.0139, 0.2557, 0.5], ["Br", "4h", 0.2441, 0.5753, 0.5]]}}, "values": {"formation_energy_eV_per_atom": -1.684, "energy_above_hull_meV_per_atom": 0, "cohesive_energy_eV_per_atom": 4.39, "band_gap_eV": 0.0, "states_at_fermi_level_per_eV_per_atom": 0.4, "unenhanced_sommerfeld_coefficient_mJ_per_K2_per_mol_of_atoms": 0.95, "density_g_per_cm3": 3.86, "volume_Å3_per_atom": 28.63, "magnetic_order": "none", "list_of_orders": [{"order": "parallel spins", "energy_meV_per_magnetic_atom": -1.3}, {"order": "no moments", "energy_meV_per_magnetic_atom": 0}], "dimensions_of_bonding": 3, "is_polar": false, "nearest_neighbours_Å": {"Sc–Ge": 2.57, "Sc–Br": 2.73}, "neighbours": {"Sc1": "1 Ge at 2.57 Å and 5 Br (2 at 2.73, 2 at 2.74 and 1 at 2.80 Å)", "Sc2": "2 Ge at 2.63 Å and 4 Br (3 at 2.78 and 1 at 2.79 Å)", "Ge": "6 Sc (2 at 2.57 and 4 at 2.63 Å) [octahedron, angles 87 to 93°]", "Br1": "3 Sc (2 at 2.78 and 1 at 2.80 Å)", "Br2": "3 Sc (2 at 2.74 and 1 at 2.78 Å)", "Br3": "3 Sc (2 at 2.73 and 1 at 2.79 Å)"}, "shortest_distances_of_other_pairs_Å": {"Sc–Sc": 3.61, "Ge–Ge": 3.82}, "lowest_mixture_of_other_formulas": [{"formula": "Sc7Ge2Br10", "space_group": "C2/m", "share_of_atoms": 0.864, "formation_energy_eV_per_atom": -1.664, "structure_is_by_analogy": true}, {"formula": "ScBr2", "space_group": "R3m", "share_of_atoms": 0.136, "formation_energy_eV_per_atom": -1.782, "structure_is_from": "Alexandria"}], "energy_above_that_mixture_meV_per_atom": -4}, "notes_on_the_results": {"notes": ["Through its 5 Br, Sc1 shares edges with 2 Sc, and corners with 6 Sc (Sc–Br–Sc 83 to 133°). Through its 4 Br, Sc2 shares corners with 8 Sc (Sc–Br–Sc 83 to 133°). That count leaves out Ge.", "The formation energy is relative to hcp Sc (ferromagnetic in r²SCAN+rVV10, unlike the real metal; the moments lower that metal by about 40 meV per Sc atom), diamond Ge and solid Br₂.", "This is the lowest state found from nine collinear starts. The list's distances and energies, per Sc, are from rougher runs with fewer k-points, on the structure relaxed from parallel spins. With the two compared states relaxed and with the full k-points, the lowest of them loses its moments."]}, "run_times": {"relaxation_and_ground_state": ["The learned potential PET-MAD, first guess at the structure, which DFT may not use (22 atoms): 11 s on 4 vCPUs (Intel Xeon).", "r²SCAN+rVV10 single point, 13 runs: from 16 s (22 atoms, 32 k-points, spin-polarised, light settings) to 47 s (22 atoms, 144 k-points, spin-polarised) on 16 vCPUs, summing to 5.0 min.", "r²SCAN+rVV10 single point (22 atoms, 32 k-points, light settings): 10 s on 4 vCPUs (AMD EPYC).", "r²SCAN+rVV10 relaxation, 3 runs (22 atoms, 56 k-points): from 16 s to 46 s (both of those: spin-polarised, 2 steps) on 16 vCPUs, summing to 82 s.", "r²SCAN+rVV10 single point with band energies (22 atoms, 90 k-points, bands at 96 k-points): 29 s on 16 vCPUs (Intel Xeon).", "Together these used 1.9 vCPU-hours."]}}